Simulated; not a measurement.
{"formula": "C6H14AgClN2O4", "space_group": "P2_1/m", "property": "refractive index and optical absorption", "method": {"name": "r²SCAN+rVV10 by independent particles, moved to HSE06's gap, without excitons, local fields, phonons or spin–orbit coupling", "program": "dft", "known_error": "In our tests on 54 crystals with direct gaps over 1.2 eV, it missed the refractive index measured below the gap by 3% on average, while Abbe numbers were about a quarter too high, and absorption near the edge was often only half the measured."}, "notes": ["Local fields would lower the index and the absorption most for light polarised perpendicular to its chains.", "The onsets share the error of HSE06's gap. In our tests on 19 crystals other than halides to which it gave over 6 eV, HSE06 missed the measured gap, mostly an edge of absorption, by 0.65 eV on average, and was usually too narrow.", "Coordinates of k are in the reciprocal axes of the conventional cell.", "The remaining notes are on the crystal's structure and ground state.", "r²SCAN+rVV10 puts Cu's and Ag's filled d levels too high, so such a compound's gap is typically 0.6 to 1.1 eV too narrow, and can close."], "structure": {"cell": {"a": 6.211, "b": 9.758, "c": 8.314, "beta": 107.01}, "sites": [["Ag", "2a", 0, 0, 0], ["C", "2e", 0.2537, 0.25, 0.2554], ["C", "2e", 0.6882, 0.25, 0.1935], ["C", "4f", 0.3947, 0.1204, 0.2828], ["C", "4f", 0.4544, 0.6205, 0.8316], ["O", "2e", 0.0982, 0.25, 0.8217], ["O", "2e", 0.4313, 0.25, 0.7361], ["O", "4f", 0.1084, 0.1281, 0.5782], ["N", "4f", 0.2416, 0.0002, 0.2455], ["H", "2e", 0.1428, 0.25, 0.3351], ["H", "2e", 0.148, 0.25, 0.1238], ["H", "2e", 0.7882, 0.25, 0.1049], ["H", "2e", 0.8068, 0.25, 0.3202], ["H", "4f", 0.1535, 0.5062, 0.3314], ["H", "4f", 0.3352, 0.5872, 0.2577], ["H", "4f", 0.3464, 0.5297, 0.8078], ["H", "4f", 0.438, 0.1157, 0.038], ["H", "4f", 0.4991, 0.115, 0.4147], ["Cl", "2e", 0.1858, 0.25, 0.678]], "relaxed_in": "r²SCAN+rVV10", "starting_structure": "a measured one from the Crystallography Open Database"}, "values": {"refractive_index_at_long_wavelengths": 1.66, "electronic_permittivity": 2.75, "refractive_index_at_589_nm": 1.67, "refractive_index_at_589_nm_by_polarisation": {"at 27° from c": 1.67, "along b": 1.67, "at 44° from a": 1.68}, "birefringence_at_long_wavelengths": 0.015, "birefringence_at_589_nm": 0.017, "abbe_number": 60, "onset_of_direct_absorption_at_1_per_μm_eV": 6.29, "onset_above_band_gap_eV": 0.26, "onset_of_direct_absorption_at_10_per_μm_eV": 7.26, "direct_absorption_at_589_nm_per_μm": 0, "efficiency_of_an_ideal_solar_cell_0.5_μm_thick_by_direct_absorption_percent": 0.0}, "ground_state": {"method": "r²SCAN+rVV10", "program": "dft", "energy_above_hull_meV_per_atom": 445, "magnetic_order": "none"}, "notes_on_the_results": {"notes": ["Every transition is moved up by 1.23 eV, which makes the least direct gap 6.12 eV, as in HSE06. The band gap in HSE06 is 6.02 eV, and without phonons nothing is absorbed between the two.", "The transition across r²SCAN+rVV10's least direct gap, at a point near k = (0.18, 0, 0.17), is forbidden or nearly so: its Kane energy 2|p|²/m is under 0.01 eV. The first transition at that point whose mean Kane energy is 1 eV or more lies 1.65 eV higher.", "Some polarisation reaches 1 per μm at 6.19 eV, and each has done so by 7.04 eV. But they don't all reach it at once until 7.31 eV.", "Up to 13 eV, the mean ε₂, smoothed, has peaks of 2.1 at 7.9 eV and 2.7 at 9.7 eV.", "The remaining notes are on the crystal's structure and ground state.", "Its volume ends 5% smaller than in the measured structure from which it began. The calculation leaves out thermal and zero-point expansion."]}, "run_times": {"this_property": ["HSE06 single point with band energies (56 atoms, 12 k-points, bands at 9 k-points): 50 s on 16 vCPUs (AMD EPYC).", "r²SCAN+rVV10 single point with independent-particle optics, 2 runs (56 atoms, 40 k-points): 25 s (1 k-point for the optics, 87 empty bands) and 6.7 min (125 empty bands) on 16 vCPUs (AMD EPYC).", "Together these used 2.1 vCPU-hours."]}}